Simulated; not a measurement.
{"property": "capture of carriers at a defect's level", "host": "monoclinic HfO₂", "formula": "HfO2", "space_group": "P2_1/c", "defect": "Rh on a site of Hf", "symbol": "Rh_Hf", "level": "(+1/0)", "series": ["Capture at the levels of Rh_Hf in monoclinic HfO₂", "Capture at the (+1/0) level of Rh_Hf in monoclinic HfO₂, alone and with a neighbouring defect", "Capture at the (+1/0) level of defects on a site of Hf in monoclinic HfO₂", "Capture at the (+1/0) level of Rh on a cation's site, in several hosts"], "method": "Every value is calculated by DFT, and not measured, in our plane-wave PAW DFT code. Each is under its method's name: the screened hybrid HSE06; DD-r²SCAN, which is r²SCAN with a share of 1/ε∞ = 0.22 of unscreened exact exchange; the middle-range hybrid HISS; or plain r²SCAN, whose gap is too narrow. The cell has 144 sites, on r²SCAN's lattice, with one mean-value k-point and smooth cutoffs centred on 510 eV (HSE06 and HISS) and 540 eV (DD-r²SCAN and r²SCAN). Each charge's start came from a search of many sites, shapes and spins in r²SCAN and HSE06. HSE06 relaxed those starts. To find two states that a downhill path joins, one charge's structure is then given the other charge and relaxed. Each method relaxed both states at those spins, and followed each along the line through the minima, with closed shells kept unpolarised. Lower electronic states were searched for at both minima's structures, and not at the other points. The points take a looser SCF tolerance than the default, which moved a test's energy by under 0.2 meV. Where the carrier leaves its orbital on the defect, the difference of the two curves is extended as a straight line. Levels have Kumagai and Oba's correction (Phys. Rev. B 89, 195205), and count from that method's own band edges. The ions beyond the cell are added, as a second vibration that a point charge displaces, to the relaxation energies, Huang–Rhys factors, light, barriers and cross-sections. Cross-sections follow Alkauskas, Yan and Van de Walle (Phys. Rev. B 90, 075202), on each method's anharmonic curves. All take HSE06's electron–phonon coupling with the bands within 26 meV of the edge, uncorrected for the cell's charge, and a point charge's Sommerfeld factor at HSE06's harmonic mean mass. That analysis is by our own code. There is no spin–orbit coupling, dispersion term, vibrational entropy or narrowing of the gap by vibrations.", "lab_check": {"result": "This kind missed most of the marks that were set before it was compared with measurements. Only its levels passed. The figures are HSE06's, mostly for Si, Ge and GaN, and no gate oxide or silicon nitride was checked.", "levels": "Passed in HSE06 and DD-r²SCAN, and missed in the other two. 55 of 57 were found, and missed by 0.13 eV on average (10% of the gap), and by up to 0.67. DD-r²SCAN's missed by 0.13, HISS's by 0.18 and r²SCAN's by 0.28. Differences within a host missed by 0.14 eV, which is 90% of their mean size, though those over 0.2 eV had the right sign in 93% of pairs. The only three in oxides (Ga₂O₃ and ZnO) were all about 0.4 eV too shallow (34 to 71% of their depth). HSE06's gaps of GaN and AlN are 8% too narrow, and the other hybrids' 5 to 16% too wide. Oxides' gaps may be further off.", "relaxation_energies": "Missed. 20 were too large by 0.17 eV on average (53% of the measured mean), as an offset and not a factor, and the other hybrids' were larger still. In GaN about 0.07 eV of that comes from how the measured ones are defined. Changes within a host were good to 28%, and those over 0.1 eV had the right sign in 96% of pairs. Ten phonon energies were 37% too low, largely as they leave out the ions beyond the cell.", "light": "Missed. All 16 energies were too low, by 0.45 eV on average (17%; DD-r²SCAN's missed by 12% and HISS's by 11%) and by up to 1.3 in ZnO, though changes over 0.2 eV within a host all had the right sign. Ten widths in GaN were within 11% on average, but their order was unreliable.", "cross_sections": "Missed badly. 30 of 44 got a value. The 16 that release under three times their relaxation energy were off by a median factor of 10, and by up to 10⁵. The other 14 were off by a median factor of about 6,000, and by up to 10¹⁰ or more, nearly all too low, as were all 7 at attractive centres.", "barriers": "Missed. The cross-sections' own had a value for only 11, which missed by 0.02 eV on average, or as much as their size. Of the 16 classical barriers on the curves, 8 were under 0.1 eV, and the rest were 0.12 to 2.3 eV. So a high barrier or a small cross-section here doesn't show that the real capture is slow."}, "known_error": "A random sample, of 69 levels of 25 defects, was repeated in HSE06 in a cell about twice as large, at one k-point. In gaps over 2 eV the levels moved by 0.3% of the gap on average, the relaxation energies by 1.5% of their mean and the barriers by 5% of theirs. In narrower gaps those were 1.3%, 7% and 27%, the last mostly in a few cases. Cross-sections typically moved under twofold, but at worst by over 10⁵ (in Ge). By the later, fuller set of those repeats, about one in nine distances between the minima, and one in seven Huang–Rhys factors, moved by 10% or more. Searching 26 crossings in all coordinates changed their barriers by about 20% of their mean, and lowered 5 by over 0.1 eV. In a small cell, VASP's HSE06 repeated 172 sums of the two relaxation energies to 0.3% of their mean in the wider gaps, and to 0.5% in the narrower. In one more it ended in another electronic state, and was 55% higher. A barrier that rests on an extended curve is rough. Searching 47 defects again, with three times the random moves, found a state that was over 0.1 eV lower at 5 of their 154 stable charges (3%), all in oxides.", "definitions": "Q is the mass-weighted distance along the straight line from the higher charge's minimum (x = 0) to the lower's (x = 1). A charge's relaxation energy is its energy at the other's structure above its own minimum. Its phonon energy is from the cell's curvature along Q about that minimum, and its Huang–Rhys factor counts the phonons in its relaxation. A barrier on the curves is the least classical energy at which the two states meet, with the carrier at its band's edge. Tunnelling or a crossing off the line can make a real activation energy far lower, and a repulsive centre's field adds to it. Marcus's is (released − λ)²/4λ, for the mean relaxation energy λ, where the two are within twofold. A capture is inverted if it releases more than the final charge's relaxation energy. Light's energies are vertical ones, between the level and that band's edge. They're given where they lie in the gap and both charges keep the carrier on the defect, and don't show that it glows. A width is at half height, for a Gaussian. It takes one vibration along the line for all those in the cell, and so is narrower than they would give wherever soft and stiff ones both take part. A cross-section is for direct capture by many phonons alone, into one final structure, and is the coefficient over √(3kT/m), with the density-of-states mass. It leaves out capture through excited or hydrogen-like states, other vibrations, Auger capture and light, so a real one can be far larger. The carrier is taken to be in its band, though many oxides trap holes by themselves. A host's atom between the sites, with an empty site beside it, has sometimes just swung aside by about 1 Å, with its bonds whole. A small v is a vacancy.", "notes_with_values_in_HSE06_unless_they_name_another_method": ["In this host HSE06 traps a hole with no defect, about 0.11 eV from its band's edge. So a defect binds one only by as much as its level is deeper than that.", "Some of these results are doubtful; see the notes after them."], "band_gap_eV": {"HSE06": 5.72, "DD-r²SCAN": 6.58, "HISS": 6.58, "r²SCAN": 4.59}, "level_above_valence_band_eV": {"HSE06": 0.9, "DD-r²SCAN": 1.25, "HISS": 1.07, "r²SCAN": 0.55}, "distance_between_the_minima_u½Å": {"HSE06": 2.34, "DD-r²SCAN": 2.82, "HISS": 2.84, "r²SCAN": 1.81}, "longest_move_of_an_atom_Å": {"HSE06": 0.15, "DD-r²SCAN": 0.19, "HISS": 0.2, "r²SCAN": 0.13}, "part_of_each_relaxation_energy_from_ions_beyond_the_cell_eV": 0.28, "states": [{"charge": 1, "net_spin_μB": 2, "structure_in_HSE06": "One Rh lies on a 7-fold site of Hf, with 6 O at 1.84 to 2.14 Å.", "relaxation_energy_eV": {"HSE06": 0.73, "DD-r²SCAN": 0.78, "HISS": 0.86, "r²SCAN": 0.6}, "phonon_energy_meV": {"HSE06": 29, "DD-r²SCAN": 27, "HISS": 28, "r²SCAN": 30}, "Huang_Rhys_factor": {"HSE06": 19.0, "DD-r²SCAN": 22.0, "HISS": 24.0, "r²SCAN": 14.0}}, {"charge": 0, "net_spin_μB": 1, "structure_in_HSE06": "One Rh lies on a 7-fold site of Hf, with 6 O at 1.89 to 2.19 Å.", "relaxation_energy_eV": {"HSE06": 0.84, "DD-r²SCAN": 0.89, "HISS": 0.98, "r²SCAN": 0.66}, "phonon_energy_meV": {"HSE06": 30, "DD-r²SCAN": 31, "HISS": 32, "r²SCAN": 31}, "Huang_Rhys_factor": {"HSE06": 22.0, "DD-r²SCAN": 23.0, "HISS": 25.0, "r²SCAN": 15.0}}], "electron_capture": {"reaction": "Rh_Hf(+1) + e⁻ → Rh_Hf(0)", "centre": "attractive", "energy_released_eV": {"HSE06": 4.82, "DD-r²SCAN": 5.33, "HISS": 5.51, "r²SCAN": 4.04}, "barrier_rests_on_an_extended_curve_in": "HSE06, DD-r²SCAN, HISS and r²SCAN", "barrier_on_the_curves_eV": {"HSE06": "over 2.5", "DD-r²SCAN": "over 2.5", "HISS": "over 2.5", "r²SCAN": "over 2.5"}, "Marcus's_barrier_eV": {"HSE06": "over 2.5", "DD-r²SCAN": "over 2.5", "HISS": "over 2.5", "r²SCAN": "over 2.5"}, "emitted_light_eV": {"HSE06": 3.99, "DD-r²SCAN": 4.44, "HISS": 4.53, "r²SCAN": 3.38}, "its_width_at_0_K_eV": {"HSE06": 0.48, "DD-r²SCAN": 0.47, "r²SCAN": 0.44}, "absorbed_light_that_frees_the_carrier_eV": {"HSE06": 5.55, "DD-r²SCAN": 6.11, "HISS": 6.37}, "doubts_on_the_cross_section": "In HSE06 the capture releases over three times its relaxation energy, where one vibration gives far too little, and other routes usually take over. An attractive centre often captures much faster through its hydrogen-like states.", "direct_multiphonon_cross_section_at_300_K_cm²": {"HSE06": "under 1e-24", "DD-r²SCAN": "under 1e-24", "HISS": "under 1e-24", "r²SCAN": "under 1e-24"}, "in_HSE06": {"coupling_eV_per_u½Å": 0.0077, "coupling_taken_at": "Rh_Hf(0)", "Sommerfeld_factor_at_300_K": 10.0}}, "hole_capture": {"reaction": "Rh_Hf(0) + h⁺ → Rh_Hf(+1)", "centre": "neutral", "energy_released_eV": {"HSE06": 0.9, "DD-r²SCAN": 1.25, "HISS": 1.07, "r²SCAN": 0.55}, "barrier_rests_on_an_extended_curve_in": "DD-r²SCAN", "barrier_on_the_curves_eV": {"HSE06": 0.01, "HISS": 0.02, "r²SCAN": 0.0}, "Marcus's_barrier_eV": {"HSE06": 0.0, "DD-r²SCAN": 0.05, "HISS": 0.01, "r²SCAN": 0.0}, "emitted_light_eV": {"HSE06": 0.17, "DD-r²SCAN": 0.47, "HISS": 0.21}, "absorbed_light_that_frees_the_carrier_eV": {"HSE06": 1.73, "DD-r²SCAN": 2.14, "HISS": 2.05, "r²SCAN": 1.2}, "direct_multiphonon_cross_section_at_300_K_cm²": {"HSE06": 4.6e-16, "DD-r²SCAN": 7e-17, "HISS": 5.4e-16, "r²SCAN": 3.6e-16}, "its_range_among_the_hybrids_in_decades": 0.9, "in_HSE06": {"coupling_eV_per_u½Å": 0.0048, "coupling_taken_at": "Rh_Hf(+1)", "Sommerfeld_factor_at_300_K": 1.0, "coefficient_at_300_K_cm³_per_s": 3.1e-09, "cross_section_cm²": {"150 K": 6.3e-16, "450 K": 3.8e-16}, "its_activation_energy_near_300_K_eV": -0.01}}, "agreement_between_methods": {"the_level_lies": {"in the gap's lower half": "HSE06, DD-r²SCAN, HISS and r²SCAN"}, "the_lower_barrier_on_the_curves_is": {"the hole's": "HSE06, DD-r²SCAN, HISS and r²SCAN"}, "the_electron's_capture_is": {"inverted": "HSE06, DD-r²SCAN, HISS and r²SCAN"}, "the_hole's_capture_is": {"inverted": "HSE06, DD-r²SCAN and HISS", "not inverted": "r²SCAN"}, "range_of_λ_among_the_hybrids_as_percent_of_its_mean": 16}, "atoms_in_HSE06": {"orbital_that_takes_the_carrier": "By Löwdin's projections at x = 0.5 and one k-point, which can make like atoms differ, it has 58% on Rh1 (mostly d), 10% on O1 (mostly p) and 9% on O3 (mostly p), and 1% on the half of the atoms that is furthest from the defect.", "bonds_and_near_distances_that_change_most_Å_from_+1_to_0": ["O1–Hf2 2.334 → 2.122", "O1–Rh1 1.841 → 1.985", "Hf1–O1 2.312 → 2.175", "O9–Hf2 2.107 → 2.185", "Hf3–O6 2.373 → 2.303", "O8–Hf2 2.196 → 2.263"], "columns": "atom | place at x = 0, in Å from the defect's middle | move to x = 1, in Å | moments at x = 0 and 1, in μB | Bader charges likewise", "nearest_atoms": ["Rh1 | 0.00 0.00 0.00 | -0.02 0.00 -0.02 | 1.12 0.70 | 1.92 1.74", "O1 | 0.89 -1.35 -0.88 | 0.07 -0.12 -0.04 | 0.43 0.06 | -0.96 -1.19", "O2 | 1.58 1.05 0.10 | -0.01 -0.02 -0.03 | 0.12 0.13 | -1.11 -1.13", "O3 | 0.62 -0.69 1.66 | 0.06 -0.10 -0.03 | 0.09 -0.01 | -1.10 -1.17", "O4 | -1.10 1.40 0.96 | -0.03 0.03 -0.01 | 0.04 0.01 | -1.27 -1.28", "O5 | -1.62 -1.14 0.66 | -0.01 0.01 0.02 | 0.02 0.04 | -1.28 -1.29", "O6 | -0.76 1.22 -1.58 | -0.01 0.05 -0.06 | 0.03 0.00 | -1.28 -1.31", "O7 | -1.41 -1.31 -2.08 | 0.00 0.03 0.03 | 0.00 0.02 | -1.36 -1.36", "Hf1 | 0.22 -2.23 -2.91 | 0.04 0.04 0.06 | 0.01 0.00 | 2.77 2.77", "Hf2 | 2.80 -2.68 -0.66 | -0.09 0.04 0.00 | 0.01 0.00 | 2.77 2.77", "Hf3 | 0.31 2.91 -2.85 | -0.01 -0.01 0.00 | 0.00 0.00 | 2.77 2.77", "O8 | 3.89 -3.70 0.94 | -0.01 0.00 0.01 | 0.00 0.00 | -1.40 -1.41", "O9 | 4.31 -3.77 -1.63 | -0.01 0.00 0.00 | 0.00 0.00 | -1.40 -1.41"]}, "curves_in_HSE06": {"columns": "x | Q in u½Å | the cell's energy in eV above its own minimum, of Rh_Hf(+1) | of Rh_Hf(0). Brackets mark a point that the curve leaves out, as one charge's electrons are changing their state there or before it, and a dash one that wasn't obtained.", "points": ["-1.87 | -4.39 | 2.635 | –", "-1.44 | -3.37 | 1.431 | (3.839)", "-0.99 | -2.32 | 0.629 | 2.423", "-0.53 | -1.23 | 0.164 | 1.350", "0.00 | 0.00 | 0.000 | 0.553", "0.25 | 0.59 | 0.033 | 0.308", "0.50 | 1.17 | 0.123 | 0.138", "0.75 | 1.76 | 0.262 | 0.035", "1.00 | 2.34 | 0.445 | 0.000", "1.50 | 3.52 | 0.976 | 0.165", "1.94 | 4.54 | (1.515) | 0.632", "2.36 | 5.52 | – | 1.430", "2.77 | 6.49 | – | 2.636"]}, "host_crystal": {"primitive_cell_Å": ["5.1136 0.0000 -0.0068", "0.0000 5.1816 0.0000", "-0.8647 0.0000 5.2237"], "supercell_matrix": [[-1, 2, -1], [1, 2, 1], [2, -1, -1]], "nearest_image_Å": 12.4, "means_over_directions_in_r²SCAN": {"optical_permittivity": 4.55, "static_permittivity": 17.6, "mean_longitudinal_optical_phonon_meV": 83}, "masses_of_one_band_and_valley_in_HSE06": {"electron": {"density_of_states": 1.6, "harmonic_mean": 1.3}, "hole": {"density_of_states": 3.1, "harmonic_mean": 2.7}}}, "notes_on_the_results": {"notes_with_values_in_HSE06_unless_they_name_another_method": ["In the search for starts Rh_Hf(+1) had another spin within 0.1 eV, so its spin is undecided.", "In DD-r²SCAN and HISS the carrier changes its orbital on the defect between the minima. The curves keep to one orbital, so barriers beyond that change are less sure."]}, "run_times": ["HSE06 relaxation and search for lower electronic states in our DFT code, 3 runs (144 atoms): 53 to 76 s each on one H200.", "HSE06 in our DFT code: both charges' relaxations, the points of both curves, and the searches for lower electronic states (144 atoms): 385 s on one H200.", "HSE06 relaxation of the perfect supercell, and band edges in the primitive cell, in our DFT code (144 atoms): 19 s on one H200.", "HSE06 electron–phonon couplings with the band edges in our DFT code (144 atoms): 241 s on one H200.", "DD-r²SCAN in our DFT code: both charges' relaxations, the points of both curves, and the searches for lower electronic states (144 atoms): 589 s on one H200.", "DD-r²SCAN relaxation of the perfect supercell, and band edges in the primitive cell, in our DFT code (144 atoms): 17 s on one H200.", "HISS in our DFT code: both charges' relaxations, the points of both curves, and the searches for lower electronic states (144 atoms): 519 s on one H200.", "HISS relaxation of the perfect supercell, and band edges in the primitive cell, in our DFT code (144 atoms): 49 s on one H200.", "r²SCAN in our DFT code: both charges' relaxations, the points of both curves, and the searches for lower electronic states (144 atoms): 2,328 s on 32 vCPUs (AMD EPYC).", "r²SCAN relaxation of the perfect supercell, and band edges in the primitive cell, in our DFT code (144 atoms): 20 s on 32 vCPUs (AMD EPYC)."]}